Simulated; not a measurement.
{"formula": "LaFeSi2", "space_group": "Cmcm", "property": "phonon spectrum", "method": {"name": "harmonic phonons by finite displacements in r²SCAN", "program": "The DFT code for the forces and phonopy 4.13 for the interpolation, with our own scripts for the force constants and sums", "known_error": "In our tests on crystals that r²SCAN makes magnetic metals, the highest optical frequency at Γ, without any longitudinal shift, was typically 4% from the measured one and at worst 19% (12 crystals), but it gave a stable ferromagnet (hcp Co) a large imaginary mode in two programs."}, "notes": ["The force constants are from frozen waves at 12 distinct wavevectors, on a superlattice that is at least 11 Å across.", "Its magnetic state has less symmetry than its space group, as has any distortion that comes with it, which can split modes, and where it makes two kinds of one named point, the softer is listed.", "The electrons are smeared by 0.15 eV, which weakens any anomaly that comes from the Fermi surface.", "The sums over the modes are given whether or not the crystal survives to each temperature, and leave out anharmonicity, thermal expansion, the electrons' part and the spins' part.", "The k-points can move a metal's low modes far: in our tests a denser mesh raised one by half in one metal, and made a large imaginary one real in another.", "An instability that the Fermi surface causes between the calculated wavevectors could be missed, as could a weak one to a uniform strain.", "The Debye temperature is that of a Debye spectrum with the same mean frequency, and can lie far from the usual one, which rests on the sound waves.", "The dispersion's lines are in the reciprocal axes of the conventional cell, and run from Γ up to the wave that doubles the primitive cell. A point with * is interpolated, which is least sure for the lowest branches, and can make a real mode imaginary. The moments make some equivalent directions unlike. Each line is only one of those, and its indices don't say which.", "Wavevectors q are in the reciprocal axes of the conventional cell. After ≡ comes the shortest equivalent one.", "The remaining notes are on the crystal's structure and ground state.", "r²SCAN puts the magnetic metals Cr, Fe and Co too low in energy beside many of their compounds, so one that has been made can seem unstable, most of all where that element is among its competing phases.", "r²SCAN can give a metal moments that are too large, or that the real one lacks, and can choose the wrong order."], "caution": "The crystal's structure or ground state is in some doubt; see the notes after the results.", "structure": {"cell": {"a": 4.224, "b": 17.22, "c": 4.091}, "sites": [["La", "4c", 0, 0.1051, 0.25], ["Fe", "4c", 0, 0.7498, 0.25], ["Si", "4c", 0, 0.3158, 0.25], ["Si", "4c", 0, 0.4632, 0.25]], "relaxed_in": "r²SCAN", "starting_structure": "a calculated one from the Materials Project"}, "values": {"has_imaginary_modes": false, "highest_frequency_cm-1": 382, "optical_frequencies_at_gamma_cm-1": [90, 106, 118, 126, 130, 137, 147, 171, 181, 202, 206, 224, 226, 237, 301, 328, 332, 334, 368, 375, 382], "frequencies_at_zone_boundary_cm-1": {"q = (1, 0, 0) ≡ (0, 1, 0)": [61, 66, 71, 72, 87, 89, 119, 129, 142, 145, 176, 179, 202, 205, 205, 226, 255, 296, 327, 334, 340, 368, 376, 380], "q = (0, 0, 1/2)": [94, 94, 109, 109, 125, 125, 127, 127, 152, 154, 195, 196, 201, 203, 236, 236, 306, 306, 320, 321, 335, 336, 344, 346], "q = (1, 0, 1/2) ≡ (0, 1, 1/2)": [94, 96, 107, 107, 124, 125, 127, 128, 148, 148, 198, 198, 200, 202, 243, 244, 299, 299, 323, 323, 339, 339, 346, 348], "q = (1/2, 1/2, 0)": [97, 100, 102, 107, 119, 122, 125, 131, 150, 162, 186, 190, 191, 211, 220, 237, 270, 273, 301, 305, 347, 369, 370, 379], "q = (1/2, 1/2, 1/2)": [110, 111, 113, 114, 124, 126, 130, 160, 176, 184, 205, 219, 231, 235, 240, 246, 284, 297, 309, 310, 336, 337, 344, 348]}, "dispersion_cm-1": {"(ζ, 0, 0)": {"ζ = 0": [0, 0, 0, 90, 106, 118, 126, 130, 137, 147, 171, 181, 202, 206, 224, 226, 237, 301, 328, 332, 334, 368, 375, 382], "ζ = 1/4*": [67, 67, 97, 103, 103, 115, 119, 131, 148, 150, 181, 192, 196, 201, 229, 231, 236, 299, 315, 319, 340, 368, 372, 380], "ζ = 1/2*": [98, 100, 102, 107, 119, 123, 125, 131, 153, 159, 187, 189, 192, 211, 221, 236, 268, 275, 301, 305, 347, 369, 370, 379], "ζ = 3/4*": [72, 74, 89, 90, 108, 120, 122, 133, 150, 150, 182, 192, 197, 200, 207, 230, 256, 294, 314, 321, 343, 369, 372, 379], "ζ = 1": [61, 66, 71, 72, 87, 89, 119, 129, 142, 145, 176, 179, 202, 205, 205, 226, 255, 296, 327, 334, 340, 368, 376, 380]}, "(0, ζ, 0)": {"ζ = 0": [0, 0, 0, 90, 106, 118, 126, 130, 137, 147, 171, 181, 202, 206, 224, 226, 237, 301, 328, 332, 334, 368, 375, 382], "ζ = 1/4*": [18, 18, 25, 88, 104, 116, 124, 130, 138, 147, 171, 180, 202, 206, 219, 226, 242, 300, 328, 332, 335, 368, 375, 382], "ζ = 1/2*": [34, 37, 49, 84, 96, 111, 121, 130, 140, 146, 173, 180, 202, 206, 212, 226, 248, 299, 327, 333, 337, 368, 376, 381], "ζ = 3/4*": [50, 54, 70, 77, 84, 102, 120, 129, 142, 145, 175, 180, 202, 205, 207, 226, 253, 297, 327, 334, 339, 368, 376, 380], "ζ = 1": [61, 66, 71, 72, 87, 89, 119, 129, 142, 145, 176, 179, 202, 205, 205, 226, 255, 296, 327, 334, 340, 368, 376, 380]}, "(0, 0, ζ)": {"ζ = 0": [0, 0, 0, 90, 106, 118, 126, 130, 137, 147, 171, 181, 202, 206, 224, 226, 237, 301, 328, 332, 334, 368, 375, 382], "ζ = 1/8*": [35, 39, 58, 92, 109, 110, 124, 130, 144, 145, 174, 183, 198, 209, 225, 234, 237, 301, 327, 331, 335, 366, 371, 380], "ζ = 1/4*": [66, 72, 100, 101, 105, 112, 124, 127, 143, 152, 180, 190, 198, 213, 221, 237, 255, 303, 326, 329, 335, 357, 360, 375], "ζ = 3/8*": [85, 94, 104, 107, 118, 123, 126, 128, 145, 157, 189, 195, 198, 211, 226, 238, 280, 308, 325, 326, 335, 340, 347, 363], "ζ = 1/2": [94, 94, 109, 109, 125, 125, 127, 127, 152, 154, 195, 196, 201, 203, 236, 236, 306, 306, 320, 321, 335, 336, 344, 346]}}, "density_of_states": {"bin_width_cm-1": 20, "percent_of_modes": [0, 0, 1, 2, 6, 12, 11, 7, 3, 8, 8, 8, 3, 2, 3, 6, 7, 6, 7, 0]}, "mean_frequency_cm-1": 212, "mean_frequency_by_element_cm-1": {"La": 118, "Fe": 193, "Si": 268}, "debye_temperature_of_the_mean_frequency_K": 406, "widest_gap_cm-1": 0, "zero_point_energy_meV_per_atom": 39.4, "vibrational_free_energy_meV_per_atom": {"50 K": 39, "100 K": 37, "200 K": 22, "298 K": -3, "600 K": -120, "1000 K": -334}, "vibrational_entropy_J_per_K_mol_atoms": {"50 K": 2.0, "100 K": 8.1, "200 K": 19.8, "298 K": 28.4, "600 K": 44.9, "1000 K": 57.4}, "isochoric_heat_capacity_J_per_K_mol_atoms": {"50 K": 5.0, "100 K": 12.9, "200 K": 20.2, "298 K": 22.6, "600 K": 24.3, "1000 K": 24.7}, "isochoric_specific_heat_at_298_K_J_per_g_K": 0.36, "mean_on_site_force_constant_N_per_m": {"La": 122, "Fe": 143, "Si": 129}, "rms_displacement_along_one_axis_at_298_K_Å": {"La": 0.07, "Fe": 0.079, "Si": 0.08}, "rms_displacement_along_one_axis_at_0_K_Å": {"La": 0.033, "Fe": 0.043, "Si": 0.051}, "rms_displacement_by_axis_at_298_K_Å": {"La": {"a": 0.067, "b": 0.074, "c": 0.069}, "Fe": {"a": 0.085, "b": 0.072, "c": 0.078}, "Si": {"a": 0.084, "b": 0.084, "c": 0.073}}}, "ground_state": {"method": "r²SCAN", "program": "dft", "energy_above_hull_meV_per_atom": 3, "magnetic_order": "antiferromagnetic"}, "notes_on_the_results": {"notes": ["The zone's boundary is listed only where a wave doubles the cell. The softest mode there has 69% of its kinetic energy on La, 20% on Si and 11% on Fe.", "The spectrum has no gap wider than 6 cm⁻¹.", "The forces are those of its calculated antiferromagnetic order at 0 K.", "The remaining notes are on the crystal's structure and ground state.", "In its magnetic order, a distortion strains the crystal by up to 0.8%, which is averaged out in the structure that is given."]}, "run_times": {"this_property": ["r²SCAN single point, 157 runs (spin-polarised): from 59 s (16 atoms, 400 k-points) to 7.3 min (32 atoms, 200 k-points) on 16 vCPUs, summing to 8.3 h.", "phonopy, phonon spectrum and thermal properties from given force constants (8 atoms): 1 s on 4 vCPUs (AMD EPYC).", "phonopy, phonon density of states from given force constants (8 atoms): 1 s on 4 vCPUs (AMD EPYC).", "phonopy, phonon dispersion from given force constants (8 atoms): 1 s on 4 vCPUs (AMD EPYC).", "Together these used 132 vCPU-hours."]}}